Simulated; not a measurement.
{"formula": "LaSc2O4", "space_group": "Cmcm", "property": "orbital make-up of the electronic states", "method": {"name": "r²SCAN, with Löwdin's projections of the states", "program": "our DFT code", "known_error": "In our tests on 61 crystals, our DFT code and VASP agreed within 0.05 eV on a centre and 1 point on a share nine times in ten, but another choice of orbitals often changes a share by 10 to 60% of itself, and typically moves a centre by 0.1 eV, or by 0.3 for an early metal's d and 0.7 for a metal's p."}, "notes": ["Our DFT code projects the states on free atoms' orbitals, made orthogonal by Löwdin's method, and our own script averages over energy, so counts and shares are approximate.", "A shell's centre is the mean energy of the middle 80% of its filled states, over all its element's atoms, and its marks are the means around their 10% and 90% points. Its count includes its share of the bonds, so a formally empty shell has one too.", "What a shell has below the lowest energy that is counted, as in the 2s bands of N, O and F, is left out, so its count can be short.", "Energies are from the Fermi level, and states are counted down to −12 eV. A shell may have gaps between its marks, so its centre is a mean and needn't be a level. Weight in a distant band can pull a mark far out, and the centre too.", "Densities of states are of both spins, and are converged to about 5%, except beside narrow peaks and in dips. Those at the Fermi level are averaged over about 0.1 eV, so beside a steep edge they take in its tail.", "The rest of the states lies in shells that aren't named, such as most elements' outer s, or in no orbital, as between the atoms. Most metals' empty p shells aren't projected on, so their neighbours' counts and shares take in part of that weight.", "The d shells of La and Sc are wide enough to take in part of the neighbours' states, so their weight in the filled states and at the Fermi level can be too high.", "The f shell of La is empty in the free atom, so its count is mixed in from other states, and its weight in the filled states and at the Fermi level depends much on the projection."], "structure": {"cell": {"a": 3.218, "b": 10.473, "c": 10.577}, "sites": [["La", "4c", 0, 0.117, 0.25], ["Sc", "8f", 0, 0.3685, 0.0666], ["O", "4a", 0, 0, 0], ["O", "4c", 0, 0.4426, 0.25], ["O", "8f", 0, 0.2678, 0.6072]], "relaxed_in": "r²SCAN", "starting_structure": "a calculated one from the Alexandria database"}, "values": {"filled_shells": {"La 5d": {"electrons_per_atom": 1.3, "centre_eV": -5.9, "lower_mark_eV": -7.7, "upper_mark_eV": -0.6}, "La 4f": {"electrons_per_atom": 0.2, "centre_eV": -4.83, "lower_mark_eV": -7.1, "upper_mark_eV": -0.3}, "Sc 3d": {"electrons_per_atom": 1.3, "centre_eV": -5.61, "lower_mark_eV": -7.5, "upper_mark_eV": -0.5}, "O 2p": {"electrons_per_atom": 4.9, "centre_eV": -6.28, "lower_mark_eV": -7.5, "upper_mark_eV": -5.2}}, "states_at_the_fermi_level_per_eV_per_atom": 0.2, "mean_states_per_eV_per_atom_in_ranges_from_the_fermi_level": {"−1.5 to 0 eV": 0.092, "−0.3 to 0 eV": 0.15, "0 to 0.3 eV": 0.35, "0 to 1.5 eV": 0.76}, "shares_at_the_fermi_level_percent": {"Sc 3d": 57, "La 5d": 22, "La 4f": 11, "O 2p": 7, "the rest": 3}, "states_at_the_fermi_level_per_eV_per_atom_of_its_element": {"La 5d": 0.31, "La 4f": 0.15, "Sc 3d": 0.39, "O 2p": 0.026}}, "ground_state": {"method": "r²SCAN", "program": "our DFT code", "energy_above_hull_meV_per_atom": 71, "magnetic_order": "none"}, "notes_on_the_results": {"notes": ["Within 1.5 eV of the Fermi level the density of states, per eV and atom and averaged over about 0.1 eV, is highest (1.54) at the upper end of that range. Within 1.5 eV of the Fermi level it is lowest (0.029) at the lower end of that range."]}, "run_times": {"this_property": ["Our DFT code, r²SCAN single point with density of states (14 atoms, 576 k-points, 3,087-point k-mesh for the density of states): 42 s on 16 vCPUs (AMD EPYC)."]}}